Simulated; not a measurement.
{"film": "amorphous ZrSiO₄", "guest": "Pd", "method": "Plane-wave PAW DFT in our DFT code, at Γ, in fixed periodic cells with one added atom of the guest. Many starts were proposed by a learned potential, and r²SCAN found every structure here, with a cutoff of 330 eV, coarse grids and a held total spin. Energies are single points at those structures, with a free spin and the program's search for lower electronic states, in r²SCAN, r²SCAN+rVV10 and PBEsol at 570 eV, and in HSE06 and DD-PBE0 at 510 eV. (The cutoffs are smooth, and the program's warnings quote their upper ends, 10% higher.) Another method may prefer another site, spin or path than r²SCAN's. DD-PBE0 is PBE0 with 1/ε∞ of exact exchange, here 0.3. A full shell with a wide gap was tested for a magnetic state only in r²SCAN. There is no spin–orbit coupling, and no thermal or zero-point term. A cell's highest filled and lowest empty Kohn–Sham levels are given where they lie at the guest, shifted for its images, which can put them outside the gap.", "cells": "The film is modelled by 6 periodic cells, with no surface, which were chosen from 8 for a low energy, a wide gap and few dangling bonds. First the learned potential PET-MAD-S 1.6 quenched them from the melt at a median rate of about 70 K/ps, with springs to keep hot anions from pairing. r²SCAN, in an earlier build of our DFT code, then aged each by keeping whichever of over 100 local disturbances lowered it, and r²SCAN+rVV10 relaxed it to zero stress. This record uses 2 of them.", "check_against_measurements": "We found no measured energy of solution or charge level to check these against. Ten ions' bonds in silica, two silicate glasses and As₂Se₃ were a mean of 3.7% from those in X-ray absorption, and mostly too long, which missed our mark of 3%. The measured ions have compensating charges nearby, which these lack, and six are in a glass of another composition.", "known_errors": "Cells scatter by a median 0.14 eV, and in 10 trials another seed's first search moved the stablest energy by a mean of 0.15 eV (each about 6% of a typical one), and at worst by 0.65 eV. In cells four times as large, 9 energies at charge +1 moved by a mean of 0.02 eV (about 1%), 16 at +2 by 0.10 eV (2%), and 10 at higher charges by 0.25 eV (5%), and at worst by 0.53 eV. About a tenth of charged sites have a potential that is centred away from the guest, and can be further off. VASP's r²SCAN, at the same structures, differed from 21 energies of solution by a mean of 0.04 eV (1.5%). A search twice as hard found a site over 0.1 eV lower for 16 of 81 charges, and ended that much higher for 3. Real films have rarer and deeper sites, and other defects, than a few small cells do, and their density may differ.", "film_alone": {"atoms_in_a_cell": {"O": 72, "Si": 18, "Zr": 18}, "density_g_per_cm3": 3.84, "r²SCAN_permittivity_at_Γ_as_a_median_of_three_cells": {"static": 10.43, "optical": 3.29}, "gap_at_Γ_eV": {"r²SCAN": 4.34, "r²SCAN+rVV10": 4.32, "PBEsol": 3.81, "HSE06": 5.51, "DD-PBE0": 6.78}}, "definitions": "An energy of solution is that of moving one atom from its own crystal (fcc Pd, relaxed in each semilocal method on a dense mesh), or from the vacuum, to the lowest site found in a cell. Any electrons go to or from the middle of that method's gap. A real contact sets another Fermi level, and each eV higher adds the charge × 1 eV, so a negative energy needn't mean that the metal dissolves. A charge is the whole cell's, and needn't be the guest's oxidation state. Its images are corrected by Kumagai and Oba's scheme. Charges from −1 to +2 were tried. A learned potential relaxed over 100 starts in a cell, in its voids and its bonds, and at each charge r²SCAN relaxed the lowest few and some others. In cell 1 r²SCAN also started from low sites found there for Ta, W and Ru. In cell 2 r²SCAN also started from low sites found there for Au, Na and Ru. The guest replaces no atom, so a slow reaction with the film could end lower. A charge has values only if r²SCAN leaves no loose electron, hole or spin in the film in at least half of the cells, though the film's own bonds may take up or give a pair of electrons. A level under 0 or over the gap lies in a band. Two of the film's atoms count as bonded up to 0.33 Å over their covalent radii's sum, unless both are Si, Ge, B or P and they share two or more N, O or C neighbours. A bond is listed as broken or made only if their distance also changes by over 0.5 Å, and a metal's contacts with metals, Si or Ge aren't listed.", "stablest_charge_at_mid-gap": {"r²SCAN": "+1", "r²SCAN+rVV10": "+1", "PBEsol": "0", "HSE06": "+1", "DD-PBE0": "+1"}, "its_mean_energy_of_solution_eV": {"from_its_crystal": {"r²SCAN": 1.38, "r²SCAN+rVV10": 1.3, "PBEsol": 1.77}, "from_the_free_atom": {"r²SCAN": -2.72, "r²SCAN+rVV10": -3.14, "PBEsol": -2.67, "HSE06": -2.04, "DD-PBE0": -2.13}}, "references'_moments_μB": {"an_atom_of_its_crystal": {"r²SCAN": 0.4, "r²SCAN+rVV10": 0.4, "PBEsol": 0.2}}, "mean_charge_levels_over_the_valence_edge_eV": {"r²SCAN": {"+2/+1": 1.45, "+1/0": 2.41, "0/−1": 4.14}, "r²SCAN+rVV10": {"+2/+1": 1.45, "+1/0": 2.42, "0/−1": 4.1}, "PBEsol": {"+2/+1": 1.56, "+1/0": 1.79, "0/−1": 3.78}, "HSE06": {"+2/+1": 2.12, "+1/0": 3.26, "0/−1": 5.08}, "DD-PBE0": {"+2/+1": 2.73, "+1/0": 4.04, "0/−1": 5.81}}, "methods_agree_on": {"the_stablest_charge": false, "the_sign_from_its_crystal": true, "the_sign_from_the_free_atom": true}, "by_charge": {"−1": {"mean_from_its_crystal_eV": {"r²SCAN": 3.6, "r²SCAN+rVV10": 3.5, "PBEsol": 3.65}, "mean_from_the_free_atom_eV": {"r²SCAN": -0.5, "r²SCAN+rVV10": -0.94, "PBEsol": -0.8, "HSE06": 0.79, "DD-PBE0": 0.93}, "r²SCAN_lowest_sites": {"cell 1": {"from_its_crystal_eV": 3.43, "charge_correction_in_that_eV": 0.13, "film's_bonds_changed": "none", "neighbours_Å": "O 2.04, O 2.05", "guest's_Bader_charge_e": 0.07, "cell's_moment_μB": 1.0, "guest's_Hirshfeld_moment_μB": 0.05, "atoms_within_3.6_Å_of_the_guest_xyz": "O 0.06 1.18 1.67; O -0.19 -1.78 -1.01; Zr -0.47 -2.48 0.91; O -2.31 1.37 -1.05; Zr -1.26 0.15 2.66; O -0.24 1.46 -2.56; O 0.26 -1.52 2.60; O 2.38 0.04 2.11; O -2.90 0.95 1.49; Zr -0.85 3.01 -1.32; O -2.30 -1.54 2.00; Zr 0.61 3.06 1.44"}, "cell 2": {"from_its_crystal_eV": 3.77, "charge_correction_in_that_eV": 0.16, "film's_bonds_changed": {"broken": {"Zr–O": 1}}, "neighbours_Å": "O 2.39, Zr 2.53, O 2.59, O 2.65, Zr 2.73", "guest's_Bader_charge_e": -0.31, "cell's_moment_μB": 1.0, "guest's_Hirshfeld_moment_μB": 0.38, "highest_filled_level": {"over_the_film's_valence_edge_eV": 3.32, "share_on_the_guest": 0.45}, "lowest_empty_level": {"over_the_film's_valence_edge_eV": 4.23, "share_on_the_guest": 0.38}, "atoms_within_3.6_Å_of_the_guest_xyz": "O 1.30 2.00 -0.11; Zr -0.94 -1.99 1.25; O 1.82 -0.99 -1.56; O -2.25 1.12 -0.82; Zr 1.66 1.13 1.85; O 0.26 0.71 -2.76; O -0.20 2.11 2.02; O -2.67 -1.17 0.65; Si 0.78 -0.82 -2.85; O 3.08 0.08 0.57; Si -3.13 -0.22 -0.52; Si 3.11 -0.09 -1.06; Zr -1.41 1.88 -2.41; O 0.83 -2.85 1.64; O -1.20 -3.10 -0.74; O -0.89 -1.24 3.08; O -0.52 -1.79 -2.97"}}}, "0": {"mean_from_its_crystal_eV": {"r²SCAN": 1.62, "r²SCAN+rVV10": 1.56, "PBEsol": 1.77}, "mean_from_the_free_atom_eV": {"r²SCAN": -2.47, "r²SCAN+rVV10": -2.88, "PBEsol": -2.67, "HSE06": -1.54, "DD-PBE0": -1.49}, "r²SCAN_lowest_sites": {"cell 1": {"from_its_crystal_eV": 1.45, "film's_bonds_changed": "none", "neighbours_Å": "O 2.04, O 2.24, O 2.50, Zr 2.67", "guest's_Bader_charge_e": 0.16, "cell's_moment_μB": 0, "highest_filled_level": {"over_the_film's_valence_edge_eV": 1.82, "share_on_the_guest": 0.77}, "atoms_within_3.6_Å_of_the_guest_xyz": "O -0.22 0.34 2.00; O -0.46 0.58 -2.12; O -0.37 -2.42 -0.49; Zr -1.20 2.19 -0.95; O -2.65 0.57 -0.71; Zr 0.38 2.22 1.85; O 0.53 3.17 -0.07; O -1.75 2.51 1.07; O 2.13 -0.80 2.41; Si 0.74 1.01 -3.18; Zr -1.53 -0.66 3.05; O 2.15 0.45 -2.70; O -0.01 -2.22 2.79; Zr -2.44 -0.61 -2.55"}, "cell 2": {"film's_bonds_changed": "none", "neighbours_Å": "O 2.13, O 2.16, Zr 2.62", "guest's_Bader_charge_e": 0.15, "cell's_moment_μB": 0, "highest_filled_level": {"over_the_film's_valence_edge_eV": 2.22, "share_on_the_guest": 0.81}, "atoms_within_3.6_Å_of_the_guest_xyz": "O 1.88 0.08 -1.00; O -2.16 -0.11 -0.01; Zr -1.70 1.10 -1.66; O 0.60 -0.21 2.79; Zr 1.26 -1.26 -2.42; O -0.43 -0.07 -2.97; O 0.07 -2.58 -1.61; O -1.00 2.83 -1.19; Si -3.25 -1.14 0.61; Si 2.89 1.10 -1.77"}}}, "+1": {"mean_from_its_crystal_eV": {"r²SCAN": 1.38, "r²SCAN+rVV10": 1.3, "PBEsol": 1.89}, "mean_from_the_free_atom_eV": {"r²SCAN": -2.72, "r²SCAN+rVV10": -3.14, "PBEsol": -2.56, "HSE06": -2.04, "DD-PBE0": -2.13}, "r²SCAN_lowest_sites": {"cell 1": {"from_its_crystal_eV": 1.37, "charge_correction_in_that_eV": 0.1, "film's_bonds_changed": {"broken": {"Zr–O": 1}, "made": {"Zr–O": 2}}, "neighbours_Å": "O 2.14, O 2.22, O 2.32", "guest's_Bader_charge_e": 0.63, "cell's_moment_μB": 1.0, "guest's_Hirshfeld_moment_μB": 0.8, "highest_filled_level": {"over_the_film's_valence_edge_eV": 0.99, "share_on_the_guest": 0.85}, "lowest_empty_level": {"over_the_film's_valence_edge_eV": 2.81, "share_on_the_guest": 0.75}, "atoms_within_3.6_Å_of_the_guest_xyz": "O -1.70 0.56 1.17; O 0.77 -0.31 2.06; O 2.04 -0.19 -1.09; O -1.69 -2.17 -1.00; Si 1.93 0.75 2.28; O -1.71 1.06 -2.38; Si 1.61 -0.51 -2.69; O -1.27 -1.88 2.28; Zr -1.31 2.45 1.73; Si 3.15 0.81 -0.38; O 1.25 2.24 2.07; O 0.88 0.91 -3.05; O 0.55 -1.72 -2.78; O 3.10 0.55 1.22; Zr 0.79 -2.33 2.37; O -0.85 3.35 -0.18"}, "cell 2": {"from_its_crystal_eV": 1.39, "charge_correction_in_that_eV": 0.14, "film's_bonds_changed": {"broken": {"Zr–O": 1}}, "neighbours_Å": "O 2.27, O 2.29, O 2.38, O 2.40", "guest's_Bader_charge_e": 0.66, "cell's_moment_μB": 1.0, "guest's_Hirshfeld_moment_μB": 0.81, "highest_filled_level": {"over_the_film's_valence_edge_eV": 1.25, "share_on_the_guest": 0.89}, "lowest_empty_level": {"over_the_film's_valence_edge_eV": 2.95, "share_on_the_guest": 0.73}, "atoms_within_3.6_Å_of_the_guest_xyz": "O -0.72 1.44 1.60; O 0.75 -1.57 -1.50; O 1.58 0.05 1.77; O -1.69 0.89 -1.45; Si 1.92 -0.70 -2.24; Si -0.11 2.86 1.09; O -0.22 3.06 -0.48; Zr 0.07 -0.21 3.11; O -0.36 -2.02 2.41; O 1.28 0.61 -2.90; O 2.91 1.73 -0.13; Zr -2.70 -0.62 -2.15"}}}, "+2": {"mean_from_its_crystal_eV": {"r²SCAN": 2.1, "r²SCAN+rVV10": 2.02, "PBEsol": 2.23}, "mean_from_the_free_atom_eV": {"r²SCAN": -2.0, "r²SCAN+rVV10": -2.42, "PBEsol": -2.21, "HSE06": -1.4, "DD-PBE0": -1.47}, "r²SCAN_lowest_sites": {"cell 1": {"from_its_crystal_eV": 1.89, "charge_correction_in_that_eV": 0.51, "film's_bonds_changed": {"broken": {"Zr–O": 2}, "made": {"Zr–O": 4}}, "neighbours_Å": "O 2.00, O 2.01, O 2.07, O 2.09", "guest's_Bader_charge_e": 0.91, "cell's_moment_μB": 0, "highest_filled_level": {"over_the_film's_valence_edge_eV": 0.02, "share_on_the_guest": 0.54}, "lowest_empty_level": {"over_the_film's_valence_edge_eV": 2.21, "share_on_the_guest": 0.52}, "atoms_within_3.6_Å_of_the_guest_xyz": "O 0.71 1.31 -1.33; O -0.50 1.70 0.93; O -1.20 -1.53 0.69; O 0.76 -1.77 -0.79; Si -0.54 -2.64 -0.30; Si -0.03 0.78 -2.73; Zr 1.41 2.39 0.57; O -1.52 0.24 -2.52; O 2.96 0.99 1.10; O -3.25 0.55 0.68; O 1.39 -0.50 3.23; O 0.81 -0.41 -3.46"}, "cell 2": {"from_its_crystal_eV": 2.31, "charge_correction_in_that_eV": 0.57, "film's_bonds_changed": {"broken": {"Zr–O": 1}}, "neighbours_Å": "O 2.04, O 2.13, O 2.15, O 2.19", "guest's_Bader_charge_e": 0.97, "cell's_moment_μB": 0, "highest_filled_level": {"over_the_film's_valence_edge_eV": -0.23, "share_on_the_guest": 0.76}, "lowest_empty_level": {"over_the_film's_valence_edge_eV": 1.58, "share_on_the_guest": 0.56}, "atoms_within_3.6_Å_of_the_guest_xyz": "O -0.71 1.29 1.41; O -1.51 0.69 -1.34; O 1.42 -0.16 1.61; O 0.68 -1.50 -1.44; Si -0.11 2.77 1.02; Si 1.91 -0.76 -2.24; O -0.21 3.02 -0.54; Zr -0.01 -0.37 3.09; O -0.46 -2.16 2.38; O 1.32 0.52 -2.98; O 2.88 1.62 -0.19; Zr -2.68 -0.71 -2.16"}}}}, "doubts": ["Some of these results are doubtful; see the notes after them."], "notes_on_the_results": {"doubts": ["At charge −1 in cell 1, in r²SCAN, r²SCAN+rVV10, PBEsol, HSE06 and DD-PBE0, an electron lies in the film, away from the guest."]}, "run_times": ["the guest's starting places, by geometry alone, 2 runs: 6 to 9 s each on 4 vCPUs (AMD EPYC 9755).", "relaxations with a learned potential, and not DFT, 16 runs (109 atoms): 5 to 13 s each on one shared H100.", "relaxations at each charge, in r²SCAN at the searches' cutoff, in our DFT code, 2 runs (109 atoms): 134 to 170 s each on one H100.", "relaxations at each charge, in r²SCAN at the searches' cutoff, in our DFT code, 9 runs (109 atoms): 310 to 1,604 s each on 4 vCPUs (AMD EPYC 9755).", "single points in r²SCAN, then r²SCAN+rVV10, then PBEsol, with the search for lower states, in our DFT code, 10 runs (108 to 109 atoms): 109 to 482 s each on 8 vCPUs (AMD EPYC, AMD EPYC 9755).", "single points in HSE06, then DD-PBE0, with the search for lower states, in our DFT code, 2 runs (108 atoms): 16 to 18 s each on one H200.", "relaxations of the film with the guest taken out, in r²SCAN at the searches' cutoff, in our DFT code, 2 runs (108 atoms): 256 to 296 s each on 4 vCPUs (AMD EPYC 9755).", "single points in HSE06, then DD-PBE0, with the search for lower states, in our DFT code, 8 runs (109 atoms): 28 to 50 s each on one H100.", "the free atom in r²SCAN, in our DFT code (1 atoms): 465 s on 8 vCPUs (AMD EPYC).", "the free atom in r²SCAN+rVV10, in our DFT code (1 atoms): 400 s on 8 vCPUs (AMD EPYC).", "the free atom in PBEsol, in our DFT code (1 atoms): 123 s on 8 vCPUs (AMD EPYC).", "the free atom in HSE06, in our DFT code (1 atoms): 120 s on 8 vCPUs (AMD EPYC).", "the free atom in DD-PBE0, in our DFT code (1 atoms): 96 s on 8 vCPUs (AMD EPYC 9755).", "the guest's own crystal, relaxed in r²SCAN, in our DFT code (1 atoms): 10 s on 8 vCPUs (AMD EPYC).", "the guest's own crystal, relaxed in r²SCAN+rVV10, in our DFT code (1 atoms): 13 s on 8 vCPUs (AMD EPYC).", "the guest's own crystal, relaxed in PBEsol, in our DFT code (1 atoms): 11 s on 8 vCPUs (AMD EPYC)."]}